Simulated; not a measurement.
{"formula": "CaZn2", "space_group": "Imma", "property": "electric field gradients and quadrupole couplings", "method": {"name": "r²SCAN", "program": "our DFT code", "known_error": "In our tests on 74 crystals, 83 quadrupole couplings of various elements lay typically 10% from the measured ones, and within 25% four times in five, though small ones can be far off."}, "notes": ["The gradients are for atoms at rest. Vzz is the tensor's principal value of largest size. A coupling is the size of eQVzz/h, for the isotope's tabulated quadrupole moment Q (Stone, IAEA, INDC(NDS)-0833, 2021)."], "caution": "Some of these results are doubtful; see the notes after them.", "structure": {"cell": {"a": 4.537, "b": 7.332, "c": 7.434}, "sites": [["Ca", "4e", 0, 0.25, 0.0521], ["Zn", "8h", 0, 0.0641, 0.6636]], "relaxed_in": "r²SCAN", "starting_structure": "a calculated one from the Materials Project"}, "values": {"sites": {"Ca": {"Vzz_1e21_V_per_m2": 1.06, "asymmetry": 0.39, "isotope": "43Ca", "quadrupole_coupling_size_MHz": 1.04, "highest_NQR_line_MHz": 0.22}, "Zn": {"Vzz_1e21_V_per_m2": 2.38, "asymmetry": 0.9, "Vzz_axis": "at 80° to its shortest bond (to Zn)", "isotope": "67Zn", "quadrupole_coupling_size_MHz": 7.01, "highest_NQR_line_MHz": 1.88}}}, "ground_state": {"method": "r²SCAN", "program": "our DFT code", "energy_above_hull_meV_per_atom": 0, "magnetic_order": "none"}, "notes_on_the_results": {"notes": ["At Ca, a coarser mesh of k-points may change the gradient by up to a quarter, or by 0.04 × 10²¹ V/m² where it is small.", "Where the asymmetry is near 1, Vzz's sign and axis say little.", "The remaining notes are on the crystal's structure and ground state.", "Only estimates put some other structures of this formula higher, so one may still be lower. They rest on stored DFT results in ABINIT's r²SCAN, shifted by a fit to the scale of our DFT code's r²SCAN. Only the shift depends on structures that a learned potential relaxed."]}, "run_times": {"this_property": ["Our DFT code, r²SCAN single point with electric field gradients (6 atoms, 3,072 k-points): 18 s on 16 vCPUs (Intel Xeon).", "Our DFT code, r²SCAN single point with electric field gradients (6 atoms, 1,440 k-points): 25 s on 4 vCPUs (Intel Xeon).", "Together these used 6.5 vCPU-minutes."]}}